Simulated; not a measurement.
{"formula": "CaYS2", "space_group": "P6_3/mmc", "property": "plasma frequency and Fermi velocity", "method": {"name": "r²SCAN", "program": "The DFT code and BoltzTraP2 26.3.1", "known_error": "In our tests on 28 metals, its plasma frequencies missed the measured ones by 13% in the median and were mostly too high, most of all in the magnets Fe and FeSn, at 1.7 and 2.6 times the measured."}, "notes": ["BoltzTraP2 interpolated the bands from 1664 irreducible k-points. The sums over the Fermi surface are at 300 K, without spin–orbit coupling. The plasma frequency is Drude's, unscreened. All electrons are taken to have one mean free path λ, which isn't calculated. Correlations that make electrons heavier are left out."], "caution": "The crystal's structure or ground state is in some doubt; see the notes after the results.", "structure": {"cell": {"a": 3.907, "c": 13.364}, "sites": [["Ca", "2c", "1/3", "2/3", 0.25], ["Y", "2a", 0, 0, 0], ["S", "4f", "1/3", "2/3", 0.6198]], "relaxed_in": "r²SCAN", "starting_structure": "a calculated one from the Alexandria database"}, "values": {"plasma_frequency_eV": 4.07, "rms_fermi_velocity_1e5_m_per_s": 6.39, "resistivity_times_mean_free_path_1e-16_ohm_m2": 19.5, "lowest_plasma_frequency_eV": 3.98, "highest_plasma_frequency_eV": 4.12, "resistivity_times_mean_free_path_along_best_axis_1e-16_ohm_m2": 19.2, "resistivity_times_mean_free_path_along_worst_axis_1e-16_ohm_m2": 20.2}, "ground_state": {"method": "r²SCAN", "program": "dft", "energy_above_hull_meV_per_atom": 73, "magnetic_order": "none"}, "notes_on_the_results": {"notes": ["The plasma frequency is 4.12 eV in the ab plane and 3.98 along c, with a root mean square of 4.07. On their own k-mesh, these sums have 0.34 states per eV and atom at the Fermi level.", "The resistivity times λ is 19.2 × 10⁻¹⁶ Ω m² in the ab plane and 20.2 along c, with a harmonic mean of 19.5.", "The remaining notes are on the crystal's structure and ground state.", "Another structure of this formula, one from Alexandria in space group R-3m, lies 54 meV per atom below the crystal."]}, "run_times": {"this_property": ["r²SCAN single point with band energies, 2 runs (8 atoms, 300 k-points): 13 s (bands at 57 k-points) and 17 s (bands at 99 k-points) on 4 vCPUs (Intel Xeon).", "r²SCAN single point with band energies, 7 runs (8 atoms, 300 k-points): from 6 s (bands at 244 k-points) to 17 s (bands at 1,664 k-points) on 16 vCPUs (Intel Xeon), summing to 69 s.", "BoltzTraP2, band interpolation and Boltzmann transport, 5 runs (8 atoms): from 2 s (2 bands, 99 irreducible k-points) to 19 s (3 bands, 1,664 irreducible k-points) on 4 vCPUs (AMD EPYC), summing to 32 s.", "Together these used 23 vCPU-minutes."]}}